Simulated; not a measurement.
{"film": "Ru", "face": "Ru(10-11)", "precursor": "Ru(C6H6)(chd)", "co_reactants": ["H2O"], "abbreviations": {"chd": "1,3-cyclohexadiene, C6H8", "C6H6": "benzene, C6H6"}, "about": "A calculated cycle of thermal atomic layer deposition (ALD), in growth on one face of the film itself, so it says nothing of nucleation on another material. Its values are calculated, and use a measurement only where they say so. The precursor and the process may never have been tried, and volatility wasn't calculated. * marks an adsorbed species, (g) a gas and (s) a solid. Formulas show which atoms are joined, and no multiple bonds.", "caveat": "In rev-vdW-DF2's tests of this slab with Cl, CO and an adatom, a finer k-mesh than the energies' moved an energy of adsorption by up to 0.02 eV (1.0%), a wider cell (where the site was the same) by 0.008 eV (0.4%), and more held layers by 0.09 eV (4.8%), where the percentages are of those energies' mean size.", "series": ["Thermal ALD on Ru(10-11) with H2O, in which the metal's precursor changes", "Thermal ALD on Ru(10-11) from Ru(C6H6)(chd), in which the co-reactant changes", "Thermal ALD from Ru(C6H6)(chd) and H2O, in which the film or its face changes"], "conditions": "Ru(C6H6)(chd) at 10 Pa for 2 s, then H2O at 100 Pa for 10 s, each followed by 5 s in vacuum.", "method": {"slab": "The slab was cut from the crystal at rev-vdW-DF2's lattice (a = 2.711, c = 4.276 Å), and is 6.5 Å thick, with its lowest 50% of atoms held. In rev-vdW-DF2 its surface energy is 10% above that of the lowest face that was tried, (0001).", "dft": "Plane-wave PAW DFT in our DFT code. Each adsorbed fragment and each step was calculated alone on a slab about 11 to 14 Å wide. Learned potentials proposed poses and paths, and rev-vdW-DF2 gave the structures and the adsorbates' harmonic vibrations. r²SCAN+rVV10, optB88-vdW and RPBE are single points on those. optB88-vdW is close kin to rev-vdW-DF2, so their agreement shows little. RPBE has no dispersion, and can leave a molecule unbound on those structures, which acts as a false barrier to its landing, so its kinetics means little for bulky precursors.", "network": "The steps were listed by rule: the loss of each ligand, the scissions of small fragments, chosen transfers of H and of ligands, and the ways to volatile products. A step outside that list may be faster. A metal complex or silane that any of our cycles doses is taken only in the pose in which it lands, even where a step makes it on the face. Some have a form that is lower by 0.2 to about 2 eV, so such a step can be far too slow. A larger ligand breaks down only by the one or two routes that a rough search with the learned potential PET-MAD found easiest, and takes H in one order. That choice matters: for one Ru precursor, adding other cycles' carbon fragments cut the growth 7 to 600 times, and the precursor's own deposition thousands of times.", "rates": "Harmonic transition-state theory, on the adsorbates' own modes less a saddle's lowest, with those under 50 cm⁻¹ raised to that, and ideal gases with their full entropy. There's no tunnelling, and equivalent paths count once. Diffusion and a molecule's landing in its adsorbed state are assumed to have no barrier. An atom joins or leaves a solid, with no barrier, as a bare adatom. On a flat face a lone one usually lies well above the solid, so the last ligand may leave more easily at a real step or island. A metal atom can also do so with one of the face's O, as at a kink, and in a further run with one halogen. Either can give etching, which may or may not be real. Where DFT's layers of a compound film's own elements, or of Al or Zn, gather into islands, atoms also pass straight between those and the solids, which can speed etching as well as growth, though a step's values are a lone adatom's. Other atoms first have to leave theirs.", "simulation": "Our own mean-field rate equations, with 15 sites a nm² and nothing fitted to measurements, ran from the clean face for up to 100 cycles. Residues can go on building up for thousands, so even a growth that isn't marked as still changing may later fall, or stop. By-products never return, one with a metal, Si or B but no C or H leaves no faster than its vapour pressure in that functional allows (where it isn't also a reactant, and the calculated solids and 100 Pa of O2 can make it up; RPBE's is often many powers of ten above the others', and can give false etching), and the face keeps its structure. In a cycle, residues stay on top and block the face, and a solid that their chemical potentials favour is only noted. The precursor was also run by itself, on the steps that all its cycles on this face share, and once more with its metal's carbides, nitrides, oxides and phosphides free to grow and one atomic layer of the film within reach. Any carbon of its own can also become graphite, with no barrier, in a third such run, and in no other. In those three its own O, and its N except on a nitride, are crowded as its other fragments are. No other solid has a surface of its own, so the model can miss the growth of an oxide that ends a real window. The cycles ended sooner only where they repeated exactly, or were very slow to integrate. Any others are marked as still changing if their deposit varied by over 5% plus 0.005 atoms a nm² in the last 30, unless they swing. A swing's mean can depend on the time steps. Bare foreign adatoms that are under 1e-20 a site name no solid, unless the face also holds islands of them, or bare carbon chains.", "crowding": "A fragment's binding weakens as in DFT's layers of it, or of one with the same two or more atoms other than H, and steeply beyond the densest, which a small cell can make too sharp for a large ligand. Any other, and NH3, is raised by the layer's spreading pressure times its van der Waals footprint, and if it's volatile by at most its binding. Any attraction in DFT's layers is left out, unless single atoms gather into islands. A gas with a calculated vapour pressure counts as volatile above 1e-4 Pa, a sharp switch that can itself start or stop the growth. Only this cycle's own layers lend their curves, so another cycle on this face may crowd the same fragment differently. A molecule that may lie on top of the layer takes almost no room, so one that evaporates slowly can pile up past a layer. A metal complex's saddle is raised as its reactants are, and any other by the mean of its two sides. There are no hydrogen bonds between unlike species, so NH3 and H2O are hindered too much. In 5678 of our rev-vdW-DF2 calculations of a fragment or a saddle in a layer of another, made after this rule was chosen, the mean rise was 0.52 eV, and 0.80 eV by this rule, whose mean error was 0.50 eV (77% of the rises' mean size). 40% of those layers were of O, CO, Cl or F, and 75% on pure metals. A full layer can jam, since a step's products need their whole size in it, which can give a false lack of growth. Growth can be very sensitive to those sizes: making one residue 7% smaller cut one cycle's a hundredfold, and giving fragments that differ only in H their own sizes, in place of one, moved some onsets by over 200 K, in several functionals alike. The model also assumes that H crowds only H, that bare metal atoms crowd only each other, that a co-reactant's own O, N, halogen, Si, B, Al or Zn species crowd only each other (but for O beside a halide or oxide precursor), and that all the rest crowd each other. In DFT's layers those groups do crowd each other. The assumption stands in for a real layer's defects and for reactions on top of it, so the groups' amounts can add up to more than a real face holds. One further run has a single group. Where a layer was calculated in two cells, and its lone fragment binds more strongly in the wider one than in the narrower, that gain is left out, as is any smaller repulsion."}, "checks_against_measurements": ["This model missed our pass mark against published processes (70% of each outcome right, and temperatures within 50 K, better than guessing their median and 75% in order). So did an earlier version, whose cases guided its changes. It ran at its own doses, on flat faces, and is fitted to no case, but wasn't built blind to any. Growth counted, self-limited or not, at any temperature that the paper tried, unless one foreign solid stayed favoured. The figures are rev-vdW-DF2's. Its new cases are too few for a pass. Of 6 processes that grew the metal, it grew it in 3, but all of those are just old cases with one more dose. In 6 that grew an oxide or a nitride, it grew no metal, but nothing else either. For 7 precursors, its temperatures of decomposition were a mean 219 K from the published ones (42% of the absolute temperature; +162 K with its sign), or 120 K (23%; +40 K) if their carbon can become graphite, against 85 K for guessing their median. Many of the published ones are only upper bounds, and one is disputed. On the old cases, which are no test of the changes, it grew the metal in 19 of the 24 that did (RPBE in 4, and rev-vdW-DF2 in 2 if every adsorbate crowds every other), and wrongly in 3 of the 11 that didn't. It was off by 78 K (16%; +58 K) in 18 lowest reported temperatures of growth, against 47 K for guessing, and by 267 K (50%; +255 K) in 8 of decomposition, or 126 K (24%; +37 K) with graphite, against 86 K. Temperatures outside 50 to 650 °C count as those ends, and without graphite 9 of the 15 precursors didn't decompose below 650 °C. Most of the processes that grew the metal burn the ligands of Ru, Rh or Ir, and none confirms the model's growth from a chloride, or of a silicide or an aluminide.", "The model also missed our pass mark on published processes for Co, Cu, Ni, Pt, W and four nitrides, with no silicide or aluminide among them. They were listed beforehand, but the model was then changed after runs on closely related cycles, and a few weren't calculated. In rev-vdW-DF2 it grew the metal in 13 of 15 that did (7 if every adsorbate crowds every other, and 4 in RPBE), though two of those were only a Cu precursor's own decomposition. The count stayed at 13 until more of nitrogen's steps were added, which made it 14, but that came after these results had been seen, so the gain is no test. It grew the metal in just 2 of 12 more that had been set aside as poorer tests. It grew a conducting nitride in 2 of 10 that did, and only from 450 °C. Of 28 that gave an oxide, another nitride or nothing, it wrongly grew the conductor in 11 (4 with that crowding), and nothing in 14. With O₂ or O₃ as the only co-reactant, all 12 processes of Co, Cu, Ni and W really gave oxides, but it gave the metal in 7. It was off by a mean 122 K (23% of the absolute temperature; +89 K with its sign) in 11 lowest reported temperatures of growth, most of all on the nitrides, against 79 K for guessing their median. In 11 temperatures of decomposition, many only bounds and none on Cu or Ni, it was off by 264 K (51%; +264 K), or 135 K (26%; +84 K) with graphite, against 66 K. Those figures count as 650 °C the 2 that didn't grow below that, and the 7 that didn't decompose (1 with graphite).", "Against the tabulated enthalpies of 26 whole reactions of 12 precursors (halides, carbonyls and RuO₄), for each molecule of precursor, the mean absolute error was 1.57 eV (47% of the mean size) in rev-vdW-DF2, 1.59 (47%) in r²SCAN+rVV10, 1.94 (57%) in optB88-vdW and 1.76 (52%) in RPBE. Every one was too far uphill in every method, so the methods' spread doesn't show this error. VASP repeated three of them in all but RPBE, and was a further 0.05 to 0.36 eV uphill (2% to 13% of the error). In rev-vdW-DF2, 93 differences between them of over 0.3 eV (5.1 on average) were 15% off, and 95% had the right sign. So rev-vdW-DF2 missed our pass mark (0.5 eV and 15%). For 3 that burn two precursors' ligands, the mean absolute error was 5.53 eV (8.9% of the mean size) in rev-vdW-DF2, 4.46 (7.1%) in r²SCAN+rVV10, 5.67 (9.1%) in optB88-vdW and 4.88 (7.8%) in RPBE. So rev-vdW-DF2 missed our pass mark (the same).", "Against 15 barriers of small molecules on Ru, Rh, Ir and NiAl, derived from measurements (three are those of functionals that match molecular beams, one of them RPBE), the mean absolute error was 0.41 eV (46% of the mean size) in rev-vdW-DF2, 0.50 (55%) in r²SCAN+rVV10, 0.35 (39%) in optB88-vdW and 0.16 (18%) in RPBE. On average rev-vdW-DF2 put the 7 from the gas 0.56 eV (77%) too low, the 5 splittings on the surface 0.29 eV (31%) too low and the 3 recombinations 0.28 eV (22%) too high. In rev-vdW-DF2, 29 differences between them of over 0.2 eV (0.87 on average) were 58% off, and 86% had the right sign. So rev-vdW-DF2 missed our pass mark (0.2 eV and 25%, with differences under 50% off and 85% right in sign). RPBE met it. Trends between faces are barely tested. No measured case had a halogen, a precursor or a large ligand, or was on Mo or a silicide.", "Against 9 binding energies of H, O and small molecules on Ru, Rh and Ir, derived from measurements, the mean absolute error was 0.33 eV (29% of the mean size) in rev-vdW-DF2, 0.49 (43%) in r²SCAN+rVV10, 0.33 (29%) in optB88-vdW and 0.29 (25%) in RPBE. In rev-vdW-DF2, all of them were too strong. RPBE's error is mostly that of NH₃ and two alkanes, which it binds too weakly or not at all. In rev-vdW-DF2, 7 differences between them of over 0.2 eV (0.61 on average) were 25% off, and 100% had the right sign. So rev-vdW-DF2 missed our pass mark (0.2 eV and 25%, with differences under 50% off and 85% right in sign). Trends between faces are barely tested. No measured case had a halogen, a precursor or a large ligand, or was on Mo or a compound."], "this_network": {"fragments": 72, "steps": {"with a saddle": 97, "with no saddle on their lowest proposed path": 1, "with an estimated top": 3}, "layers": 12}, "how_steps_are_given": "Each functional's list is the reaction energy and the barrier (electronic, in eV), and log10 of the rate constant per second at 200, 300 and 400 °C. All are for the bare face, and count from reactants that lie apart, so crowding changes them. A rate is the constant times each reactant's coverage, and a landing's is for one site at its dose's pressure. The bonds and the prefactor are rev-vdW-DF2's, and the prefactor goes with the electronic barrier at 300 °C. The lists of fastest steps rank only scissions, chosen transfers and desorption, and not additions or most other reverse steps, which may be faster.", "cycle": {"simulation": "rev-vdW-DF2's at 350 °C", "outcome": "self-limited growth", "its last cycle's balance for each Ru atom, to two figures, without traces but with side reactions, which an endless supply of gas can make huge": "Ru(C6H6)(chd)(g) + 17 H2O(g) → Ru(s) + 0.4 C6H6(g) + 7.5 CO2(g) + 2.1 CO(g) + 23 H2(g)", "route": "One closed route along that cycle's net flows, for one unit of Ru. Others run beside it, so its net reaction needn't be the balance.", "net": {"reaction": "Ru(C6H6)(chd)(g) + 24 H2O(g) → Ru(s) + 12 CO2(g) + 31 H2(g)", "electronic energy, and free energy at 200, 300 and 400 °C with each gas at 1 bar, in eV": {"rev-vdW-DF2": [10.04, -4.56, -6.47, -8.46], "r²SCAN+rVV10": [12.47, -2.12, -4.03, -6.03], "optB88-vdW": [8.73, -5.87, -7.77, -9.77], "RPBE": [8.9, -5.7, -7.61, -9.6]}, "agreement": "The functionals agree on the sign at 300 °C, where they differ by up to 3.74 eV, or 58% of its mean size.", "by_other_methods": {"about": "Enthalpy at 298 K, partly from measurement. The gases and the solid's free atoms are in each method, in Gaussians, with rev-vdW-DF2's vibrations. The atoms condense by their elements' measured enthalpies of sublimation (CRC Handbook, 2000), and a compound forms from its elements in rev-vdW-DF2. It has no spin–orbit coupling, whose lowering of a heavy atom would put deposition further downhill. No rate or simulation uses it. Against the tabulated enthalpies of 12 reductions of gaseous halides and oxides by H₂, the mean absolute error was 0.46 eV (20% of the mean size) in ωB97M-V, 0.55 (23%) in ωB97M(2) and 0.35 (15%) in CCSD(T). So ωB97M-V missed our pass mark (0.5 eV and 15%). On the 26 reactions by which the slabs' methods were checked, the mean absolute error was 0.72 eV (21% of the mean size) in ωB97M-V, 0.85 (25%) in ωB97M(2) and 0.32 (9.4%) in CCSD(T). On the 3 that burn ligands, the mean absolute error was 1.68 eV (2.7% of the mean size) in ωB97M-V, 1.68 (2.7%) in ωB97M(2) and 0.32 (2.1%) in CCSD(T) (on the 1 that gave a value). No scored case had Rh or Ir.", "enthalpy_at_25_°C_eV": {"CCSD(T)": 9.33, "ωB97M-V": 8.8, "ωB97M(2)": 8.8}}}, "doses": [{"dose": "Ru(C6H6)(chd)", "sum": "Ru(C6H6)(chd)(g) → Ru(s) + 2 CCHCHC* + 5 H2(g) + 4 C*", "steps": [{"step": "Ru(C6H6)(chd)(g) → Ru(C6H6)(chd)*", "rev-vdW-DF2": [-1.96, 0.0, 3.7, 3.7, 3.6], "r²SCAN+rVV10": [-2.35, 0.0, 3.7, 3.7, 3.6], "optB88-vdW": [-1.88, 0.0, 3.7, 3.7, 3.6], "RPBE": [-0.14, 0.0, -0.2, -0.3, -0.4]}, {"step": "Ru(C6H6)(chd)* → Ru(cyclo[CCHCHCHCHCH])(chd)* + H*", "rev-vdW-DF2": [-3.16, 0.55, 9.6, 10.3, 10.8], "r²SCAN+rVV10": [-3.43, 0.55, 9.6, 10.3, 10.9], "optB88-vdW": [-3.02, 0.7, 8.1, 9.1, 9.8], "RPBE": [-2.12, 0.9, 5.9, 7.2, 8.2], "bonds_at_the_saddle": "C–H 1.58 Å", "log10_prefactor": 15.2}, {"step": "Ru(cyclo[CCHCHCHCHCH])(chd)* → Ru(chd)* + cyclo[CCHCHCHCHCH]*", "rev-vdW-DF2": [-0.2, 0.66, 6.4, 7.6, 8.4], "r²SCAN+rVV10": [-0.26, 0.72, 5.7, 7.0, 8.0], "optB88-vdW": [-0.17, 0.65, 6.5, 7.7, 8.6], "RPBE": [-0.03, 0.63, 6.7, 7.9, 8.7], "bonds_at_the_saddle": "Ru–C 2.44 Å", "log10_prefactor": 13.4}, {"step": "Ru(chd)* → Ru(cyclo[CH2CHCHCHCHCH])* + H*", "rev-vdW-DF2": [-0.67, 8.3, 9.2, 9.9], "r²SCAN+rVV10": [-0.79, 0.66, 7.3, 8.4, 9.2], "optB88-vdW": [-0.51, 0.62, 7.7, 8.8, 9.5], "RPBE": [-0.35, 0.26, 11.5, 11.9, 12.2], "bonds_at_the_saddle": "C–H 1.48 Å", "log10_prefactor": 14.2}, {"step": "Ru(cyclo[CH2CHCHCHCHCH])* → Ru* + cyclo[CH2CHCHCHCHCH]*", "rev-vdW-DF2": [-0.18, 0.59, 6.9, 7.9, 8.7], "r²SCAN+rVV10": [-0.14, 0.68, 5.9, 7.2, 8.0], "optB88-vdW": [-0.2, 0.61, 6.7, 7.8, 8.6], "RPBE": [-0.13, 0.77, 4.9, 6.4, 7.4], "bonds_at_the_saddle": "Ru–C 3.32 Å", "log10_prefactor": 13.1}, {"step": "cyclo[CH2CHCHCHCHCH]* → C6H6* + H*", "rev-vdW-DF2": [-0.8, 0.26, 10.2, 10.6, 10.9], "r²SCAN+rVV10": [-0.92, 0.22, 10.6, 10.9, 11.1], "optB88-vdW": [-0.66, 0.37, 9.1, 9.7, 10.1], "RPBE": [-0.6, 0.42, 8.5, 9.2, 9.6], "bonds_at_the_saddle": "C–H 1.16 Å", "log10_prefactor": 12.9}, {"step": "C6H6* → cyclo[CCHCHCHCHCH]* + H*", "rev-vdW-DF2": [-0.06, 8.3, 9.2, 9.8], "r²SCAN+rVV10": [-0.11, 0.6, 8.0, 8.9, 9.6], "optB88-vdW": [-0.01, 0.61, 7.9, 8.8, 9.5], "RPBE": [-0.03, 0.61, 8.0, 8.9, 9.5], "bonds_at_the_saddle": "C–H 1.63 Å", "log10_prefactor": 14.2}, {"step": "cyclo[CCHCHCHCHCH]* → cyclo[CCCHCHCHCH]* + H*", "times": "2", "rev-vdW-DF2": [-0.23, 0.48, 9.3, 10.0, 10.5], "r²SCAN+rVV10": [-0.28, 0.5, 9.0, 9.8, 10.3], "optB88-vdW": [-0.19, 0.51, 9.0, 9.8, 10.3], "RPBE": [-0.21, 0.5, 9.1, 9.8, 10.4], "bonds_at_the_saddle": "C–H 1.63 Å", "log10_prefactor": 14.2}, {"step": "cyclo[CCCHCHCHCH]* → CCHCHCHCHC*", "times": "2", "rev-vdW-DF2": [-0.62, 1.28, 0.5, 2.8, 4.4], "r²SCAN+rVV10": [-0.77, 1.32, 0.1, 2.5, 4.1], "optB88-vdW": [-0.43, 1.34, -0.1, 2.3, 4.0], "RPBE": [-0.54, 1.31, 0.2, 2.6, 4.2], "bonds_at_the_saddle": "C–C 1.86 Å", "log10_prefactor": 14.1}, {"step": "CCHCHCHCHC* → CCHCHCCHC* + H*", "times": "2", "rev-vdW-DF2": [-0.48, 0.25, 11.5, 11.8, 12.0], "r²SCAN+rVV10": [-0.53, 0.26, 11.4, 11.7, 12.0], "optB88-vdW": [-0.44, 0.28, 11.1, 11.5, 11.8], "RPBE": [-0.46, 0.27, 11.3, 11.7, 11.9], "bonds_at_the_saddle": "C–H 1.56 Å", "log10_prefactor": 14.0}, {"step": "CCHCHCCHC* → CHCCHCHC* + C*", "times": "2", "rev-vdW-DF2": [-0.06, 1.31, -0.1, 2.3, 4.0], "r²SCAN+rVV10": [-0.14, 1.35, -0.5, 2.0, 3.7], "optB88-vdW": [0.0, 1.32, -0.2, 2.2, 3.9], "RPBE": [-0.02, 1.3, 0.0, 2.4, 4.1], "bonds_at_the_saddle": "C–C 1.96 Å", "log10_prefactor": 13.9}, {"step": "CHCCHCHC* → CCHCHC* + CH*", "times": "2", "rev-vdW-DF2": [-1.01, 7.2, 8.2, 9.0], "r²SCAN+rVV10": [-1.15, 0.56, 7.3, 8.3, 9.0], "optB88-vdW": [-0.9, 0.65, 6.3, 7.5, 8.3], "RPBE": [-0.92, 0.62, 6.7, 7.8, 8.5], "bonds_at_the_saddle": "C–C 1.89 Å", "log10_prefactor": 13.2}, {"step": "CH* → C* + H*", "times": "2", "rev-vdW-DF2": [-0.12, 0.9, 5.1, 6.6, 7.6], "r²SCAN+rVV10": [-0.23, 0.88, 5.3, 6.8, 7.8], "optB88-vdW": [-0.03, 1.01, 4.0, 5.7, 6.8], "RPBE": [-0.03, 0.97, 4.4, 6.0, 7.1], "bonds_at_the_saddle": "C–H 1.47 Å", "log10_prefactor": 14.5}, {"step": "2 H* → H2*, with no saddle by assumption", "times": "5", "note": "Many starts of H2* fell apart as they relaxed on the learned potential PET-MAD, so the simulation lets it split and rejoin with no saddle, beside any path that has one. DFT didn't test that.", "reaction_energy_eV": {"rev-vdW-DF2": 0.81, "r²SCAN+rVV10": 0.92, "optB88-vdW": 0.74, "RPBE": 0.74}}, {"step": "H2* → H2(g)", "times": "5", "rev-vdW-DF2": [0.53, 0.53, 9.0, 9.9, 10.5], "r²SCAN+rVV10": [0.68, 0.68, 7.4, 8.6, 9.4], "optB88-vdW": [0.47, 0.47, 9.6, 10.4, 10.9], "RPBE": [0.32, 0.32, 11.3, 11.8, 12.1], "log10_prefactor": 14.6}, {"step": "Ru* → Ru(s)", "reaction_energy_eV": {"rev-vdW-DF2": -0.82, "r²SCAN+rVV10": -0.86, "optB88-vdW": -0.75, "RPBE": -0.7}}]}, {"dose": "H2O", "sum": "2 CCHCHC* + 24 H2O(g) + 4 C* → 12 CO2(g) + 26 H2(g)", "steps": [{"step": "CCHCHC* → 2 CHC*", "times": "2", "rev-vdW-DF2": [0.2, 1.47, -1.1, 1.5, 3.4], "r²SCAN+rVV10": [0.11, 1.52, -1.6, 1.1, 3.0], "optB88-vdW": [0.28, 1.5, -1.4, 1.2, 3.1], "RPBE": [0.21, 1.53, -1.7, 1.0, 2.9], "bonds_at_the_saddle": "C–C 2.02 Å", "log10_prefactor": 14.5}, {"step": "H2O(g) → H2O*", "times": "24", "rev-vdW-DF2": [-0.65, 0.0, 5.3, 5.2, 5.2], "r²SCAN+rVV10": [-0.78, 0.0, 5.3, 5.2, 5.2], "optB88-vdW": [-0.66, 0.0, 5.3, 5.2, 5.2], "RPBE": [-0.26, 0.0, 5.3, 5.2, 5.1]}, {"step": "CHC* → CH* + C*", "times": "4", "rev-vdW-DF2": [-1.05, 0.52, 7.7, 8.6, 9.2], "r²SCAN+rVV10": [-1.2, 0.52, 7.7, 8.6, 9.2], "optB88-vdW": [-0.97, 0.58, 7.0, 8.1, 8.8], "RPBE": [-0.96, 0.55, 7.3, 8.3, 9.0], "bonds_at_the_saddle": "C–C 1.92 Å", "log10_prefactor": 13.2}, {"step": "CH* → C* + H*", "times": "4", "values": "as above"}, {"step": "2 H* → H2*, with no saddle by assumption", "times": "26", "values": "as above"}, {"step": "H2* → H2(g)", "times": "26", "values": "as above"}, {"step": "CO2* → CO2(g)", "times": "12", "rev-vdW-DF2": [0.86, 0.86, 7.4, 9.0, 10.1], "r²SCAN+rVV10": [1.14, 1.14, 4.4, 6.5, 8.0], "optB88-vdW": [0.79, 0.79, 8.1, 9.6, 10.6], "RPBE": [-0.15, 0.0, 13.0, 13.1, 13.1], "log10_prefactor": 16.5}, {"step": "H2O* + O* → 2 OH*", "times": "24", "rev-vdW-DF2": [-0.23, 0.38, 8.0, 8.6, 9.0], "r²SCAN+rVV10": [-0.36, 0.35, 8.3, 8.8, 9.2], "optB88-vdW": [-0.21, 0.35, 8.3, 8.8, 9.2], "RPBE": [0.07, 0.53, 6.4, 7.3, 7.9], "bonds_at_the_saddle": "O–H 1.05 Å, H–O 1.48 Å", "log10_prefactor": 11.9}, {"step": "OH* → H* + O*", "times": "48", "rev-vdW-DF2": [-0.59, 0.73, 6.9, 7.9, 8.7], "r²SCAN+rVV10": [-0.61, 0.83, 5.9, 7.1, 8.0], "optB88-vdW": [-0.55, 0.77, 6.4, 7.6, 8.4], "RPBE": [-0.6, 0.74, 6.8, 7.8, 8.6], "bonds_at_the_saddle": "O–H 1.35 Å", "log10_prefactor": 14.4}, {"step": "C* + O* → CO*", "times": "12", "rev-vdW-DF2": [0.78, 2.29, -10.9, -6.7, -3.7], "r²SCAN+rVV10": [0.95, 2.45, -12.6, -8.1, -4.9], "optB88-vdW": [0.69, 2.28, -10.8, -6.6, -3.6], "RPBE": [0.52, 2.25, -10.5, -6.4, -3.4], "bonds_at_the_saddle": "C–O 1.76 Å", "log10_prefactor": 13.4}, {"step": "CO* + O* → CO2*", "times": "12", "rev-vdW-DF2": [1.28, 1.52, -3.3, -0.5, 1.5], "r²SCAN+rVV10": [1.24, 1.58, -4.0, -1.0, 1.0], "optB88-vdW": [1.27, 1.46, -2.7, 0.1, 2.0], "RPBE": [1.4, 1.51, -3.2, -0.4, 1.6], "bonds_at_the_saddle": "C–O 1.68 Å", "log10_prefactor": 12.9}]}]}, "competing_reactions": {"fastest_steps_of_each_reactant_and_ligand": {"Ru(C6H6)(chd)*": [{"step": "Ru(C6H6)(chd)* → Ru(cyclo[CCHCHCHCHCH])(chd)* + H*", "values": "as above"}, {"step": "Ru(C6H6)(chd)* → Ru(chd)* + C6H6*", "note": "Its top isn't a converged saddle, but is held where a learned potential's was. In DFT further bonds parted beyond its top.", "rev-vdW-DF2": [-3.29, 0.61, 8.0, 8.8, 9.4], "r²SCAN+rVV10": [-3.58, 0.59, 8.2, 9.0, 9.5], "optB88-vdW": [-3.18, 0.69, 7.0, 8.0, 8.7], "RPBE": [-2.12, 1.07, 3.0, 4.7, 5.9], "log10_prefactor": 14.1}, {"step": "Ru(C6H6)(chd)* → Ru(cyclo[CH2CHCHCHCHCH])(C6H6)* + H*", "rev-vdW-DF2": [-3.57, 0.82, 6.2, 7.4, 8.3], "r²SCAN+rVV10": [-3.92, 0.8, 6.4, 7.6, 8.4], "optB88-vdW": [-3.38, 0.89, 5.4, 6.8, 7.7], "RPBE": [-2.15, 1.04, 3.8, 5.4, 6.6], "bonds_at_the_saddle": "C–H 1.44 Å", "log10_prefactor": 14.6}, {"step": "Ru(C6H6)(chd)* → Ru(C6H6)(chd)(g)", "rev-vdW-DF2": [1.96, 1.96, -2.5, 1.1, 3.5], "r²SCAN+rVV10": [2.35, 2.35, -6.7, -2.4, 0.6], "optB88-vdW": [1.88, 1.88, -1.7, 1.7, 4.1], "RPBE": [0.14, 0.14, 13.0, 13.1, 13.1], "log10_prefactor": 18.3}], "H2O*": [{"step": "H2O* → H2O(g)", "rev-vdW-DF2": [0.65, 0.65, 8.6, 9.6, 10.3], "r²SCAN+rVV10": [0.78, 0.78, 7.3, 8.5, 9.4], "optB88-vdW": [0.66, 0.66, 8.5, 9.6, 10.2], "RPBE": [0.26, 0.26, 12.8, 13.1, 13.1], "log10_prefactor": 15.4}, {"step": "H2O* + O* → 2 OH*", "values": "as above"}, {"step": "H2O* → OH* + H*", "rev-vdW-DF2": [-0.82, 0.63, 7.2, 8.0, 8.6], "r²SCAN+rVV10": [-0.97, 0.66, 6.9, 7.8, 8.4], "optB88-vdW": [-0.76, 0.68, 6.7, 7.6, 8.3], "RPBE": [-0.52, 0.87, 4.7, 5.9, 6.8], "bonds_at_the_saddle": "O–H 1.27 Å", "log10_prefactor": 13.6}], "chd*": [{"step": "chd* → cyclo[CH2CHCHCHCHCH]* + H*", "rev-vdW-DF2": [-0.67, 0.0, 13.0, 13.1, 13.1], "r²SCAN+rVV10": [-0.71, 0.03, 13.0, 13.1, 13.1], "optB88-vdW": [-0.68, 0.0, 13.0, 13.1, 13.1], "RPBE": [-0.65, 0.0, 13.0, 13.1, 13.1], "bonds_at_the_saddle": "C–H 1.39 Å", "log10_prefactor": 13.1}, {"step": "chd* → chd(g)", "rev-vdW-DF2": [2.73, 2.73, -10.9, -5.7, -2.2], "r²SCAN+rVV10": [3.18, 3.18, -15.7, -9.7, -5.5], "optB88-vdW": [2.5, 2.5, -8.4, -3.7, -0.4], "RPBE": [0.89, 0.89, 8.7, 10.4, 11.6], "log10_prefactor": 18.3}], "C6H6*": [{"step": "C6H6* → cyclo[CCHCHCHCHCH]* + H*", "values": "as above"}, {"step": "C6H6* → C6H6(g)", "rev-vdW-DF2": [2.67, 2.67, -11.5, -6.5, -3.0], "r²SCAN+rVV10": [3.08, 3.08, -15.8, -10.0, -6.0], "optB88-vdW": [2.39, 2.39, -8.5, -4.0, -0.9], "RPBE": [0.83, 0.83, 8.2, 9.7, 10.8], "log10_prefactor": 17.0}]}, "the_precursor_alone": {"about": "One dose and purge of the precursor on the clean face at 400 °C, in rev-vdW-DF2's simulation.", "gases_given_off_less_taken_up_per_nm2": {"H2(g)": 5.9, "Ru(C6H6)(chd)(g)": -1.5, "C6H6(g)": 0.31}, "left_on_each_nm2": {"CCHCHC*": 4.0, "C*": 0.49, "C2*": 0.16}, "one_of_its_routes": "Ru(C6H6)(chd)(g) → Ru(s) + 3 CCHCHC* + 4 H2(g)", "steps": [{"step": "Ru(C6H6)(chd)(g) → Ru(C6H6)(chd)*", "values": "as above"}, {"step": "Ru(C6H6)(chd)* → Ru(cyclo[CCHCHCHCHCH])(chd)* + H*", "values": "as above"}, {"step": "Ru(cyclo[CCHCHCHCHCH])(chd)* → Ru(chd)* + cyclo[CCHCHCHCHCH]*", "values": "as above"}, {"step": "Ru(chd)* → Ru(cyclo[CH2CHCHCHCHCH])* + H*", "values": "as above"}, {"step": "Ru(cyclo[CH2CHCHCHCHCH])* → Ru* + cyclo[CH2CHCHCHCHCH]*", "values": "as above"}, {"step": "cyclo[CH2CHCHCHCHCH]* → C6H6* + H*", "values": "as above"}, {"step": "C6H6* → cyclo[CCHCHCHCHCH]* + H*", "values": "as above"}, {"step": "cyclo[CCHCHCHCHCH]* → cyclo[CCCHCHCHCH]* + H*", "times": "2", "values": "as above"}, {"step": "cyclo[CCCHCHCHCH]* → CCHCHCHCHC*", "times": "2", "values": "as above"}, {"step": "CCHCHCHCHC* → CCHCHCCHC* + H*", "times": "2", "values": "as above"}, {"step": "CCHCHCCHC* → CHCCHCHC* + C*", "times": "2", "values": "as above"}, {"step": "CHCCHCHC* → CCHCHC* + CH*", "times": "2", "values": "as above"}, {"step": "CH* + C* → CHC*", "times": "2", "rev-vdW-DF2": [1.05, 1.58, -3.8, -0.8, 1.3], "r²SCAN+rVV10": [1.2, 1.72, -5.2, -2.0, 0.2], "optB88-vdW": [0.97, 1.55, -3.5, -0.6, 1.4], "RPBE": [0.96, 1.52, -3.1, -0.3, 1.7], "bonds_at_the_saddle": "C–C 1.92 Å", "log10_prefactor": 13.1}, {"step": "2 CHC* → CCHCHC*", "rev-vdW-DF2": [-0.2, 1.27, -0.8, 1.6, 3.3], "r²SCAN+rVV10": [-0.11, 1.41, -2.3, 0.4, 2.2], "optB88-vdW": [-0.28, 1.22, -0.3, 2.0, 3.6], "RPBE": [-0.21, 1.32, -1.3, 1.1, 2.9], "bonds_at_the_saddle": "C–C 2.02 Å", "log10_prefactor": 12.8}, {"step": "2 H* → H2*, with no saddle by assumption", "times": "4", "values": "as above"}, {"step": "H2* → H2(g)", "times": "4", "values": "as above"}, {"step": "Ru* → Ru(s)", "values": "as above"}]}, "by_thermodynamics": {"about": "Each reactant's most favourable overall reaction by itself or with the film, whatever its rate, among the calculated solids and this network's gases, by rev-vdW-DF2's free energy at 300 °C.", "Ru(C6H6)(chd)": {"reaction": "Ru(C6H6)(chd)(g) → Ru(s) + 17/2 C(s) + 7/2 CH4(g)", "electronic energy, and free energy at 200, 300 and 400 °C with each gas at 1 bar, in eV": {"rev-vdW-DF2": [-5.39, -7.0, -7.3, -7.58], "r²SCAN+rVV10": [-5.57, -7.17, -7.47, -7.75], "optB88-vdW": [-5.54, -7.15, -7.45, -7.73], "RPBE": [-4.44, -6.05, -6.35, -6.63]}, "agreement": "The functionals agree on the sign at 300 °C, where they differ by up to 1.12 eV, or 16% of its mean size."}, "H2O": "none"}, "decomposition_in_the_gas": {"method": "Single points in Gaussian bases in our DFT code, on PBE0-D3(BJ) structures, for the single steps that a search with the learned potential OrbMol-v2 found likeliest. Saddles have transition-state theory's rates, and bonds that break without one a ceiling, from rejoining at every collision. The rates are for 10 Pa of the vapour in 100 Pa of N2, and are forward ones alone, so less is lost where the products rejoin. Surfaces, chains and routes of several steps aren't counted, and can be far faster. Against 5 measured rates of silanes' and aluminium alkyls' eliminations at high pressure, the rates were off by a mean factor of 18.1 in ωB97M-V, 19.8 in PBE0-D3(BJ) and 86.0 in r²SCAN-D4. As free-energy barriers, in ωB97M-V, 8 differences between them of over 0.2 eV (0.68 on average) were 29% off, and 100% had the right sign. So ωB97M-V missed our pass mark (tenfold, with differences under 50% off and 85% right in sign). No transition metal's rate was checked, nor the slowing at low pressure. These rates aren't in the simulation.", "Ru(C6H6)(chd)": {"fastest_at_400_°C": "Ru(C6H6)(chd) → Ru(chd) + C6H6", "doubts": ["A cyclic diene can pass its hydrogens to the metal and on to another ligand, or lose them as H2, in several steps, which the total lacks.", "Some of these results are doubtful; see the notes after them."], "log10 of a ceiling on the calculated channels' forward rate per second at 200, 300 and 400 °C": {"ωB97M-V": [-14.0, -8.3, -4.3], "PBE0-D3(BJ)": [-14.0, -8.3, -4.3], "r²SCAN-D4": [-15.0, -9.1, -5.0], "ωB97M(2)": [-20.2, -13.4, -8.6], "CCSD(T)": [-17.6, -11.3, -6.8]}, "notes_on_the_results": {"doubts": ["ωB97M-V's energy of Ru(C6H6)(chd) → Ru(chd) + C6H6 is 33 kJ/mol below CCSD(T)'s 338 (both electronic), so the main value is unsure.", "The energy of Ru(C6H6)(chd) → Ru(chd) + C6H6 by ωB97M(2) lies 47 kJ/mol outside the other functionals' 305 to 314 (all electronic). Either side may be wrong."]}}, "H2O": {"fastest_at_400_°C": "H2O → OH + H", "log10 of a ceiling on the calculated channels' forward rate per second at 200, 300 and 400 °C": {"ωB97M-V": [-45.4, -36.0, -29.4], "PBE0-D3(BJ)": [-44.1, -35.0, -28.5], "r²SCAN-D4": [-44.1, -34.9, -28.5], "ωB97M(2)": [-45.7, -36.3, -29.6], "CCSD(T)": [-45.7, -36.3, -29.6]}}}}, "simulated_growth": {"about": "Simulated every 25 °C. Growth is the metal's atoms a nm² in the last cycle, and counts from 0.15. It's unlimited, as in chemical vapour deposition, if it's over 30 or if a dose of the precursor by itself still deposits over a quarter as much after 200 to 1,900 s of it, on the shared steps, which lack any traps or routes that this cycle's add. That deposit may then still be changing, by tenfold or more. What one reactant deposits otherwise is named at about that share, and etching is a net loss of the metal. Such rates assume an endless supply of gas. Self-limited growth needn't be saturated, since the cycle may clear the residues that stop a reactant by itself. A window is where growth is self-limited, the metal's share of the deposit is within 9 at.% of the film's, the precursor doesn't go on depositing with its residues, and no foreign solid is named. One is named only if it's favoured at the end of every dose (in unlimited growth, of the precursor's), among the elements and the incomplete set of compounds, nearly all binary, that were calculated. The face also has to hold over one atom a nm² of each of its foreign elements, even if only in whole ligands, so a solid may be favoured within a window too. Of several, the one that gains most for each of its atoms is named, though another may be more stable. All four functionals put every checked deposition from a halide, a carbonyl or RuO4 too far uphill, by about half of its enthalpy's mean size, so a lack of growth, or etching, may be false even where they agree.", "doubt": "The precursor's carbon has no sink in the model's main runs, so any that stays shuts the face, and limits the growth by assumption. A lack of deposition by the precursor alone, or a window's upper end, is therefore no sign that it's stable. In the other limit, if its carbon can also become graphite with no barrier, which may be too easy, the precursor alone first goes on depositing at 325 °C in rev-vdW-DF2. Only bare C atoms and chains become graphite, so any other fragments can jam the face, and delay that by over 100 K. Growth counts as self-limited at 325 to 650 °C in r²SCAN+rVV10, though it's unlimited at a lower temperature. Only thresholds tell the two apart, so it may still rise in step with the dose. Whether rev-vdW-DF2 has a window rests on which adsorbates are assumed to crowd each other.", "rev-vdW-DF2": {"outcomes": {"50 to 250 °C": "no growth of Ru, with solid C favoured", "275 to 650 °C": "self-limited growth"}, "°C": [100, 150, 200, 250, 300, 350, 400], "Ru in a cycle": [0.013, 0, 0, 0, 1.4, 2.1, 2.5], "Ru from the precursor alone, with no sink for its carbon": [0.028, 0.0064, 0, 0, 0, 0, 0], "Ru from the precursor alone, if its residues can form solids, and its carbon graphite, with no barrier": [0.028, 0.0064, 0, 0, 0.039, 2.9, 6.9], "still_changing_in_the_last_cycle": "175 °C", "C left in broken ligands by its first dose": [15, 15, 15, 15, 16, 17, 17], "at_250_°C_where_the_cycles_give_no_growth": {"left_on_each_nm2": {"O*": 11, "CCHCHC*": 4.1, "CCHCHCCHC*": 0.29}, "most_limiting_step": "CCHCHC* → 2 CHC*, in the dose and purge of H2O. Its barrier on the bare face is 1.47 eV. Made ten times faster both ways, it raises the growth a few cycles later from 0.0013 to 0.014, the most of 23 tried that pile up no residue. Over the last 20 of 200 more cycles the mean growth is 0.02 with that haste, and 0.0012 without."}}, "r²SCAN+rVV10": {"outcomes": {"50 °C": "self-limited growth, with solid C favoured", "75 to 125 °C": "unlimited growth, with solid C favoured", "150 to 300 °C": "no growth of Ru, with solid C favoured", "325 to 650 °C": "self-limited growth"}, "°C": [100, 150, 200, 250, 300, 350, 400], "Ru in a cycle": [0.23, 0, 0, 0, 0.0054, 1.9, 2.6], "Ru from the precursor alone, with no sink for its carbon": [0.99, 0.0065, 0, 0, 0, 0, 0], "Ru from the precursor alone, if its residues can form solids, and its carbon graphite, with no barrier": [1.0, 0.008, 0, 0, 0.01, 0.27, 3.6], "still_changing_in_the_last_cycle": "100 to 125 °C", "earlier_cycles_that_did_grow_where_the_last_doesn't,_if_ten_or_more": {"150 °C": 22}, "C left in broken ligands by its first dose": [15, 15, 15, 17, 17, 18, 18]}, "optB88-vdW": {"outcomes": {"50 to 175 °C": "no growth of Ru, with solid C favoured", "200 to 225 °C": "no growth of Ru, with solid RuO2 favoured", "250 to 650 °C": "self-limited growth"}, "°C": [100, 150, 200, 250, 300, 350, 400], "Ru in a cycle": [0, 0, 0, 0.52, 1.4, 1.7, 1.9], "Ru from the precursor alone, with no sink for its carbon": [0.0075, 0, 0, 0, 0, 0, 0], "Ru from the precursor alone, if its residues can form solids, and its carbon graphite, with no barrier": [0.0075, 0, 0, 0.015, 1.1, 2.7, 7.9], "C left in broken ligands by its first dose": [15, 15, 15, 15, 15, 15, 15], "at_225_°C_where_the_cycles_give_no_growth": {"left_on_each_nm2": {"O*": 11, "CCHCHC*": 1.9, "CCHCHCCHC*": 1.5}, "most_limiting_step": "Ru(C6H6)(chd)* → Ru(chd)* + C6H6*, in the dose and purge of Ru(C6H6)(chd). Its barrier on the bare face is 0.69 eV. Made ten times faster both ways, it raises the growth a few cycles later from 0.005 to 0.0086, the most of 17 tried that pile up no residue. Over the last 20 of 200 more cycles the mean growth is 0.0037 with that haste, and 0.0021 without."}}, "RPBE": {"outcomes": {"50 to 650 °C": "no growth of Ru"}, "°C": [100, 150, 200, 250, 300, 350, 400], "Ru in a cycle": [0, 0, 0, 0, 0, 0, 0], "Ru from the precursor alone, with no sink for its carbon": [0, 0, 0, 0, 0, 0, 0], "Ru from the precursor alone, if its residues can form solids, and its carbon graphite, with no barrier": [0, 0, 0, 0, 0, 0, 0], "C left in broken ligands by its first dose": [0, 0, 0, 0, 0, 0, 0], "at_400_°C_where_the_cycles_give_no_growth": {"left_on_each_nm2": {"O*": 8.7}, "most_limiting_step": "Ru(C6H6)(chd)* → Ru(cyclo[CCHCHCHCHCH])(chd)* + H*, in the dose and purge of Ru(C6H6)(chd). Its barrier on the bare face is 0.90 eV. Made ten times faster both ways, it raises the growth a few cycles later from 0.00015 to 0.0015, the most of 23 tried that pile up no residue. Over the last 20 of 200 more cycles the mean growth is 0.0015 with that haste, and 0.00015 without."}}, "rev-vdW-DF2, if every adsorbate crowds every other": {"50 to 300 °C": "no growth of Ru, with solid C favoured", "325 °C": "no growth of Ru", "350 to 450 °C": "no growth of Ru, with solid C favoured", "475 °C": "self-limited growth, with solid C favoured", "500 to 525 °C": "no growth of Ru, with solid RuO2 favoured", "550 to 650 °C": "no growth of Ru"}}, "one_simulated_cycle": {"about": "Cycle 3 of rev-vdW-DF2's simulation at 350 °C, on each nm². Only the largest amounts are given.", "doses": [{"dose": "Ru(C6H6)(chd)", "gases_given_off_less_taken_up": {"H2(g)": 7.6, "CO(g)": 4.3, "Ru(C6H6)(chd)(g)": -2.1, "H2O(g)": 1.2, "CO2(g)": 1.0, "C6H6(g)": 0.84}, "left_after_its_purge": {"CCHCHC*": 3.4, "O*": 3.1, "C*": 1.2}}, {"dose": "H2O", "gases_given_off_less_taken_up": {"H2(g)": 41, "H2O(g)": -37, "CO2(g)": 15, "CO(g)": 0.018}, "left_after_its_purge": {"O*": 11}}]}, "simulated_window_up_to_400_°C": {"rev-vdW-DF2": "275 to 400 °C", "r²SCAN+rVV10": "325 to 400 °C", "optB88-vdW": "250 to 400 °C", "RPBE": "none", "agreement": "The functionals disagree on whether there is one.", "rev-vdW-DF2, if every adsorbate crowds every other": "none", "what the precursor's own deposition leaves of each window if its carbon can also become graphite with no barrier": {"rev-vdW-DF2": "275 to 300 °C", "r²SCAN+rVV10": "325 to 350 °C", "optB88-vdW": "250 to 275 °C"}, "caveat": "Within rev-vdW-DF2's window, a long dose of the precursor by itself favours solid C. It might go on decomposing on that solid, which the model can't show, so a real window may end far lower.", "solids_within_a_cycle": "At 350 °C rev-vdW-DF2 favours solid C after Ru(C6H6)(chd), by 0.49 eV an atom; and RuO2 after H2O, by 0.13 eV an atom. The model keeps such atoms on top, for another dose to remove, so a real film may be less pure, or that solid.", "self-limited growth, without the window's other conditions": {"rev-vdW-DF2": "275 to 400 °C", "r²SCAN+rVV10": "50 and 325 to 400 °C", "optB88-vdW": "250 to 400 °C", "RPBE": "none"}}}